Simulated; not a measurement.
{"pair": "Ca–Sr", "atomic_numbers": [20, 38], "series": ["Short-range repulsion between Ca and another atom", "Short-range repulsion between Sr and another atom"], "about": "The energy of two neutral atoms as they're pushed together, over that of the separate atoms in the same method. It sets how an ion scatters and slows in plasma etching, sputtering and implantation. Each value is that of the lowest electronic state found with the nuclei at rest. A real collision can be too fast to stay in that state, and can eject electrons, and in a solid the neighbours change the last few eV.", "method": "All-electron calculations in PySCF, spin-unrestricted, with scalar relativity (spin-free X2C), Gaussian nuclei, density fitting and no spin–orbit coupling. The basis is Dyall's uncontracted all-electron triple-zeta one, to which we added even-tempered diffuse functions, and d and f functions in its gaps. It has no counterpoise correction. Of the functionals, r²SCAN is the main one, and only ωB97M-V has a term for dispersion.", "search": "At each distance r²SCAN searched the spins and the numbers of filled σ, π, δ and φ orbitals, in the like double-zeta basis, with real orbitals and the symmetry C2v. It moved one electron at a time, tried the neighbouring distances' configurations and orbitals, and tried opposite spins on the two atoms. The other methods ranked up to twelve of its configurations within 2 eV of its lowest, in that basis. Its own lowest few and each of theirs were then run in the triple-zeta basis, where each method gives its lowest. They all start from r²SCAN's orbitals, so they can miss a state that it puts higher or lacks, as where Hartree–Fock would part the two spins further, or slide into another of the same symmetry. No solution's stability was tested, so one may be a saddle point, and too high. For each free atom, up to eight within 2 eV were run in every method. A d-block atom was also run from every high-spin filling of its s and d orbitals, and of their hybrids. Under about 100 eV, Hartree–Fock then made a like search of its own for the pair, and gives the lower of its two results. MP2 and CCSD(T) weren't run on that search's states.", "correlated_methods": "CCSD(T) is unrestricted MP2 in the triple-zeta basis, plus the difference between CCSD(T) and MP2 in the double-zeta one, without its highest empty orbitals. For the pair it's the lowest over the configurations that are lowest in r²SCAN, ωB97M-V or MP2. A run with an amplitude over 0.6 has broken down, and isn't counted, for the pair or for an atom. CCSD(T) also needs the same Hartree–Fock determinant in both bases. So under 100 eV it isn't given where a jump in the difference between their MP2 correlation energies suggests otherwise, as at about 0.2% of points. MP2 and CCSD(T) correlate the outer 30 of the 58 electrons, and are given only at distances where a gap still lies between those and the rest. In MP2 tests of four heavy pairs that freeze shallow shells, that raised the repulsion by up to 4% at 20 to 110 eV, and by up to 16% at a few eV.", "formulas": "ZBL, Kr–C and Molière aren't calculations of this pair. They're the general screened Coulomb formulas that simulators of sputtering and implantation use, with the last two on Firsov's screening length, as in SDTrimSP's manual (Mutzke et al., report IPP 2019-02).", "numerical_checks": "A sample of 89 pairs was searched again, about twice as widely. Atoms with open d shells are the hardest to search, and there is one such atom in 39 of those pairs, and two in 14. Of the sample's 1845 distances, the second search was over 0.05 eV lower at 5 (at worst by 0.08 eV, for Mg–La at 2.2 Å, or 4% of its energy of 2.11 eV), and the first at 4 (at worst by 0.12 eV, for Br–Zr at 2 Å, or 7.1% of its energy of -1.67 eV). At 24 test geometries of 12 pairs, a much finer grid, exact integrals on the same density, and dropping fewer nearly dependent functions each moved r²SCAN's repulsion by at most 0.004 eV, and at most 0.7%.", "lab_check": "This sort of pair hasn't been checked against measurements, which we have only for pairs of noble gases. Pairs of noble gases missed our check against 26 curves of 14 pairs, which were fitted to the scattering of fast beams between 1954 and 1974, and mostly come from one review (Leonas, Sov. Phys. Usp. 15, 266 (1973)). At the middles of those curves, from 0.4 to 78 eV, r²SCAN's closest approach is off by a mean 5.4% (the mark was 5%, the signed mean is +3.7% and the worst 13%), CCSD(T)'s by 5.4% and the ZBL formula's by 9.7%. In its changes between pairs, of a mean 0.61 Å, r²SCAN is off by 21% (the mark was a third), with the right sign in 219 of the 222 over 0.1 Å.", "free_atoms_in_r²SCAN": {"Ca": {"spin": 0, "highest_filled_level_eV": -3.83}, "Sr": {"spin": 0, "highest_filled_level_eV": -3.58}}, "energies_eV": [{"distance_Å": 0.25, "r²SCAN": 8216.8, "LDA": 8198.6, "PBE0": 8213.8, "ωB97M-V": 8219.2, "Hartree–Fock": 8228.9, "ZBL": 8215.8, "Kr–C": 8192.5, "Molière": 8151.7}, {"distance_Å": 0.3, "r²SCAN": 5394.9, "LDA": 5379.1, "PBE0": 5392.5, "ωB97M-V": 5397.3, "Hartree–Fock": 5405.4, "ZBL": 5350.1, "Kr–C": 5382.2, "Molière": 5530.0}, {"distance_Å": 0.35, "r²SCAN": 3760.4, "LDA": 3746.0, "PBE0": 3758.6, "ωB97M-V": 3762.9, "Hartree–Fock": 3772.7, "ZBL": 3634.8, "Kr–C": 3681.0, "Molière": 3926.9}, {"distance_Å": 0.4, "r²SCAN": 2635.8, "LDA": 2624.4, "PBE0": 2634.5, "ωB97M-V": 2637.8, "Hartree–Fock": 2645.9, "MP2": 2641.3, "CCSD(T)": 2642.2, "ZBL": 2552.7, "Kr–C": 2595.7, "Molière": 2880.4}, {"distance_Å": 0.45, "r²SCAN": 1865.4, "LDA": 1856.3, "PBE0": 1864.8, "ωB97M-V": 1867.6, "Hartree–Fock": 1873.8, "MP2": 1869.3, "CCSD(T)": 1870.3, "ZBL": 1841.2, "Kr–C": 1875.7, "Molière": 2163.1}, {"distance_Å": 0.5, "r²SCAN": 1363.1, "LDA": 1355.5, "PBE0": 1362.9, "ωB97M-V": 1365.4, "Hartree–Fock": 1371.0, "MP2": 1366.2, "CCSD(T)": 1367.2, "ZBL": 1357.4, "Kr–C": 1383.1, "Molière": 1653.0}, {"distance_Å": 0.6, "r²SCAN": 793.9, "LDA": 788.2, "PBE0": 794.3, "ωB97M-V": 796.5, "Hartree–Fock": 801.8, "MP2": 796.6, "CCSD(T)": 797.7, "ZBL": 776.8, "Kr–C": 789.9, "Molière": 1001.5}, {"distance_Å": 0.7, "r²SCAN": 498.6, "LDA": 493.9, "PBE0": 499.3, "ωB97M-V": 501.4, "Hartree–Fock": 507.5, "MP2": 501.3, "CCSD(T)": 503.0, "ZBL": 468.4, "Kr–C": 474.8, "Molière": 627.5}, {"distance_Å": 0.8, "r²SCAN": 322.9, "LDA": 318.8, "PBE0": 323.5, "ωB97M-V": 325.4, "Hartree–Fock": 331.9, "MP2": 325.4, "CCSD(T)": 327.0, "ZBL": 293.5, "Kr–C": 296.7, "Molière": 402.3}, {"distance_Å": 0.9, "r²SCAN": 211.5, "LDA": 207.9, "PBE0": 212.2, "ωB97M-V": 213.9, "Hartree–Fock": 219.4, "MP2": 213.7, "CCSD(T)": 215.3, "ZBL": 189.5, "Kr–C": 191.0, "Molière": 262.2}, {"distance_Å": 1.0, "r²SCAN": 140.7, "LDA": 137.7, "PBE0": 141.3, "ωB97M-V": 142.7, "Hartree–Fock": 148.1, "MP2": 142.8, "CCSD(T)": 144.0, "ZBL": 125.4, "Kr–C": 125.8, "Molière": 173.1}, {"distance_Å": 1.1, "r²SCAN": 96.62, "LDA": 94.21, "PBE0": 97.3, "ωB97M-V": 98.78, "Hartree–Fock": 103.2, "MP2": 98.98, "CCSD(T)": 99.9, "ZBL": 84.68, "Kr–C": 84.27, "Molière": 115.4}, {"distance_Å": 1.2, "r²SCAN": 67.35, "LDA": 65.25, "PBE0": 68.08, "ωB97M-V": 69.28, "Hartree–Fock": 74.27, "MP2": 69.54, "CCSD(T)": 70.39, "ZBL": 58.23, "Kr–C": 57.25, "Molière": 77.63}, {"distance_Å": 1.3, "r²SCAN": 47.55, "LDA": 45.77, "PBE0": 48.16, "ωB97M-V": 49.28, "Hartree–Fock": 53.57, "MP2": 49.7, "CCSD(T)": 50.38, "ZBL": 40.71, "Kr–C": 39.32, "Molière": 52.57}, {"distance_Å": 1.4, "r²SCAN": 33.91, "LDA": 32.35, "PBE0": 34.51, "ωB97M-V": 35.59, "Hartree–Fock": 39.46, "MP2": 35.82, "CCSD(T)": 36.54, "ZBL": 28.89, "Kr–C": 27.23, "Molière": 35.82}, {"distance_Å": 1.5, "r²SCAN": 24.38, "LDA": 22.94, "PBE0": 24.87, "ωB97M-V": 25.91, "Hartree–Fock": 29.44, "MP2": 26.12, "CCSD(T)": 26.8, "ZBL": 20.78, "Kr–C": 19.0, "Molière": 24.53}, {"distance_Å": 1.6, "r²SCAN": 17.6, "LDA": 16.39, "PBE0": 18.11, "ωB97M-V": 19.1, "Hartree–Fock": 22.21, "MP2": 19.37, "CCSD(T)": 19.91, "ZBL": 15.14, "Kr–C": 13.33, "Molière": 16.87}, {"distance_Å": 1.8, "r²SCAN": 9.41, "LDA": 8.615, "PBE0": 9.933, "ωB97M-V": 10.77, "Hartree–Fock": 13.12, "MP2": 11.26, "CCSD(T)": 11.51, "ZBL": 8.313, "Kr–C": 6.65, "Molière": 8.071}, {"distance_Å": 2.0, "r²SCAN": 5.183, "LDA": 4.788, "PBE0": 5.762, "ωB97M-V": 6.441, "Hartree–Fock": 8.078, "MP2": 7.172, "CCSD(T)": 7.148, "ZBL": 4.747, "Kr–C": 3.366, "Molière": 3.91}, {"distance_Å": 2.2, "r²SCAN": 3.05, "LDA": 2.914, "PBE0": 3.655, "ωB97M-V": 4.297, "Hartree–Fock": 5.292, "MP2": 4.889, "CCSD(T)": 4.837, "ZBL": 2.798, "Kr–C": 1.722, "Molière": 1.913}, {"distance_Å": 2.4, "r²SCAN": 1.931, "LDA": 1.967, "PBE0": 2.535, "ωB97M-V": 3.214, "Hartree–Fock": 3.672, "MP2": 3.687, "CCSD(T)": 3.585, "ZBL": 1.691, "Kr–C": 0.889, "Molière": 0.944}, {"distance_Å": 2.6, "r²SCAN": 1.299, "LDA": 1.446, "PBE0": 1.88, "ωB97M-V": 2.585, "Hartree–Fock": 2.611, "MP2": 2.892, "CCSD(T)": 2.752, "ZBL": 1.043, "Kr–C": 0.462, "Molière": 0.469}, {"distance_Å": 2.8, "r²SCAN": 0.948, "LDA": 1.084, "PBE0": 1.368, "ωB97M-V": 1.954, "Hartree–Fock": 1.779, "MP2": 2.173, "ZBL": 0.653, "Kr–C": 0.242, "Molière": 0.234}, {"distance_Å": 3.0, "r²SCAN": 0.541, "LDA": 0.701, "PBE0": 0.913, "ωB97M-V": 1.422, "Hartree–Fock": 1.189, "MP2": 1.38, "CCSD(T)": 1.427, "ZBL": 0.414, "Kr–C": 0.127, "Molière": 0.118}, {"distance_Å": 3.25, "r²SCAN": 0.24, "LDA": 0.329, "PBE0": 0.6, "ωB97M-V": 0.748, "Hartree–Fock": 0.728, "MP2": 0.713, "CCSD(T)": 0.751, "ZBL": 0.237, "Kr–C": 0.057, "Molière": 0.05}, {"distance_Å": 3.5, "r²SCAN": 0.136, "LDA": -0.025, "PBE0": 0.207, "ωB97M-V": 0.344, "Hartree–Fock": 0.502, "MP2": 0.311, "CCSD(T)": 0.341, "ZBL": 0.138, "Kr–C": 0.026, "Molière": 0.021}, {"distance_Å": 3.75, "r²SCAN": -0.076, "LDA": -0.207, "PBE0": -0.026, "ωB97M-V": 0.114, "Hartree–Fock": 0.302, "MP2": 0.084, "CCSD(T)": 0.11, "ZBL": 0.08, "Kr–C": 0.012, "Molière": 0.009}, {"distance_Å": 4.0, "r²SCAN": -0.191, "LDA": -0.283, "PBE0": -0.142, "ωB97M-V": -0.009, "Hartree–Fock": 0.13, "MP2": -0.034, "CCSD(T)": -0.01, "ZBL": 0.047, "Kr–C": 0.005, "Molière": 0.004}], "closest_approach": {"about": "The turning point of a head-on collision with that energy in the centre-of-mass frame, by interpolating each method's energies.", "values": [{"energy_eV": 1, "distance_Å": {"r²SCAN": 2.771, "LDA": 2.843, "PBE0": 2.954, "ωB97M-V": 3.146, "Hartree–Fock": 3.085, "MP2": 3.128, "CCSD(T)": 3.143, "ZBL": 2.618, "Kr–C": 2.364, "Molière": 2.384}, "formulas'_errors_in_%_of_r²SCAN's_distance": {"ZBL": -5.5, "Kr–C": -14.7, "Molière": -14.0}, "of_the_methods_but_Hartree–Fock": {"spread_in_%_of_r²SCAN's_distance": 13.5, "against_ZBL": "all stop the atoms farther apart"}}, {"energy_eV": 3, "distance_Å": {"r²SCAN": 2.207, "LDA": 2.187, "PBE0": 2.303, "ωB97M-V": 2.461, "Hartree–Fock": 2.52, "MP2": 2.571, "CCSD(T)": 2.529, "ZBL": 2.173, "Kr–C": 2.034, "Molière": 2.074}, "formulas'_errors_in_%_of_r²SCAN's_distance": {"ZBL": -1.5, "Kr–C": -7.8, "Molière": -6.0}, "of_the_methods_but_Hartree–Fock": {"spread_in_%_of_r²SCAN's_distance": 17.4, "against_ZBL": "all stop the atoms farther apart"}}, {"energy_eV": 10, "distance_Å": {"r²SCAN": 1.78, "LDA": 1.752, "PBE0": 1.798, "ωB97M-V": 1.827, "Hartree–Fock": 1.909, "MP2": 1.849, "CCSD(T)": 1.856, "ZBL": 1.737, "Kr–C": 1.682, "Molière": 1.741}, "formulas'_errors_in_%_of_r²SCAN's_distance": {"ZBL": -2.4, "Kr–C": -5.5, "Molière": -2.2}, "of_the_methods_but_Hartree–Fock": {"spread_in_%_of_r²SCAN's_distance": 5.8, "against_ZBL": "all stop the atoms farther apart"}}, {"energy_eV": 30, "distance_Å": {"r²SCAN": 1.437, "LDA": 1.422, "PBE0": 1.442, "ωB97M-V": 1.453, "Hartree–Fock": 1.493, "MP2": 1.456, "CCSD(T)": 1.463, "ZBL": 1.389, "Kr–C": 1.373, "Molière": 1.447}, "formulas'_errors_in_%_of_r²SCAN's_distance": {"ZBL": -3.4, "Kr–C": -4.4, "Molière": 0.7}, "of_the_methods_but_Hartree–Fock": {"spread_in_%_of_r²SCAN's_distance": 2.9, "against_ZBL": "all stop the atoms farther apart"}}, {"energy_eV": 100, "distance_Å": {"r²SCAN": 1.091, "LDA": 1.084, "PBE0": 1.092, "ωB97M-V": 1.097, "Hartree–Fock": 1.109, "MP2": 1.097, "CCSD(T)": 1.1, "ZBL": 1.057, "Kr–C": 1.057, "Molière": 1.136}, "formulas'_errors_in_%_of_r²SCAN's_distance": {"ZBL": -3.1, "Kr–C": -3.1, "Molière": 4.2}, "of_the_methods_but_Hartree–Fock": {"spread_in_%_of_r²SCAN's_distance": 1.4, "against_ZBL": "all stop the atoms farther apart"}}, {"energy_eV": 300, "distance_Å": {"r²SCAN": 0.817, "LDA": 0.814, "PBE0": 0.818, "ωB97M-V": 0.819, "Hartree–Fock": 0.824, "MP2": 0.819, "CCSD(T)": 0.82, "ZBL": 0.795, "Kr–C": 0.798, "Molière": 0.868}, "formulas'_errors_in_%_of_r²SCAN's_distance": {"ZBL": -2.7, "Kr–C": -2.4, "Molière": 6.2}, "of_the_methods_but_Hartree–Fock": {"spread_in_%_of_r²SCAN's_distance": 0.8, "against_ZBL": "all stop the atoms farther apart"}}, {"energy_eV": 1000, "distance_Å": {"r²SCAN": 0.555, "LDA": 0.554, "PBE0": 0.555, "ωB97M-V": 0.556, "Hartree–Fock": 0.557, "MP2": 0.556, "CCSD(T)": 0.556, "ZBL": 0.553, "Kr–C": 0.557, "Molière": 0.6}, "formulas'_errors_in_%_of_r²SCAN's_distance": {"ZBL": -0.3, "Kr–C": 0.3, "Molière": 8.1}, "of_the_methods_but_Hartree–Fock": {"spread_in_%_of_r²SCAN's_distance": 0.3, "against_ZBL": "all stop the atoms farther apart"}}, {"energy_eV": 3000, "distance_Å": {"r²SCAN": 0.3816, "LDA": 0.3811, "PBE0": 0.3816, "ωB97M-V": 0.3817, "Hartree–Fock": 0.3822, "ZBL": 0.3766, "Kr–C": 0.3788, "Molière": 0.3932}, "formulas'_errors_in_%_of_r²SCAN's_distance": {"ZBL": -1.3, "Kr–C": -0.7, "Molière": 3.0}, "of_the_methods_but_Hartree–Fock": {"spread_in_%_of_r²SCAN's_distance": 0.2, "against_ZBL": "all stop the atoms farther apart"}}]}, "momentum_transfer_cross_section": {"about": "The classical scattering integral of 1 − cos θ over the impact area, at that energy in the centre-of-mass frame, by our own quadrature. A calculated curve counts only where it's positive, so the pair's attraction is left out. The nuclear stopping is the energy that the moving atom loses to one at rest, integrated over the impact area, and so is that area times half its loss in a head-on collision. It's for the elements' mean masses, and leaves out electronic stopping.", "values": [{"energy_eV": 100, "area_Å²": {"r²SCAN": 4.44, "LDA": 4.37, "PBE0": 4.45, "ωB97M-V": 4.49, "Hartree–Fock": 4.66, "MP2": 4.49, "CCSD(T)": 4.52, "ZBL": 4.15, "Kr–C": 4.14, "Molière": 4.71}, "formulas'_errors_in_%_of_r²SCAN's_area": {"ZBL": -6.6, "Kr–C": -6.8, "Molière": 6.1}, "nuclear_stopping": {"Ca on Sr": {"energy_in_the_laboratory_eV": 146, "eV_Å²": {"r²SCAN": 279.0, "ZBL": 261.0}}, "Sr on Ca": {"energy_in_the_laboratory_eV": 319, "eV_Å²": {"r²SCAN": 610.0, "ZBL": 570.0}}}}, {"energy_eV": 300, "area_Å²": {"r²SCAN": 2.57, "LDA": 2.54, "PBE0": 2.57, "ωB97M-V": 2.58, "Hartree–Fock": 2.62, "MP2": 2.58, "CCSD(T)": 2.59, "ZBL": 2.42, "Kr–C": 2.44, "Molière": 2.87}, "formulas'_errors_in_%_of_r²SCAN's_area": {"ZBL": -5.7, "Kr–C": -5.1, "Molière": 11.6}, "nuclear_stopping": {"Ca on Sr": {"energy_in_the_laboratory_eV": 437, "eV_Å²": {"r²SCAN": 484.0, "ZBL": 456.0}}, "Sr on Ca": {"energy_in_the_laboratory_eV": 956, "eV_Å²": {"r²SCAN": 1060.0, "ZBL": 997.0}}}}, {"energy_eV": 1000, "area_Å²": {"r²SCAN": 1.26, "LDA": 1.25, "PBE0": 1.26, "ωB97M-V": 1.26, "Hartree–Fock": 1.27, "MP2": 1.26, "CCSD(T)": 1.26, "ZBL": 1.23, "Kr–C": 1.24, "Molière": 1.46}, "formulas'_errors_in_%_of_r²SCAN's_area": {"ZBL": -2.8, "Kr–C": -1.7, "Molière": 16.1}, "nuclear_stopping": {"Ca on Sr": {"energy_in_the_laboratory_eV": 1457, "eV_Å²": {"r²SCAN": 791.0, "ZBL": 769.0}}, "Sr on Ca": {"energy_in_the_laboratory_eV": 3186, "eV_Å²": {"r²SCAN": 1730.0, "ZBL": 1680.0}}}}, {"energy_eV": 3000, "area_Å²": {"r²SCAN": 0.604, "LDA": 0.602, "PBE0": 0.603, "ωB97M-V": 0.604, "Hartree–Fock": 0.605, "ZBL": 0.596, "Kr–C": 0.604, "Molière": 0.68}, "formulas'_errors_in_%_of_r²SCAN's_area": {"ZBL": -1.2, "Kr–C": 0.1, "Molière": 12.6}, "nuclear_stopping": {"Ca on Sr": {"energy_in_the_laboratory_eV": 4372, "eV_Å²": {"r²SCAN": 1140.0, "ZBL": 1120.0}}, "Sr on Ca": {"energy_in_the_laboratory_eV": 9559, "eV_Å²": {"r²SCAN": 2490.0, "ZBL": 2450.0}}}}]}, "electronic_states": {"about": "In r²SCAN. The screening is the energy as a share of the bare nuclei's repulsion. The spin is the excess of electrons with one spin over those with the other, or 2S. Where S² is well over S(S + 1), the determinant mixes several spin states, and its spin needn't be the true ground state's. Other methods' spins are given where their lowest configuration's differs. A dipole is positive if the second atom's end is. The next configuration's energy is over the lowest's, and is given only where one that was run lies within 1 eV. It has to differ in its numbers of σ, π, δ or φ electrons, or of doubly filled orbitals.", "values": [{"distance_Å": 0.25, "screening": 0.188, "electrons": "24 σ, 25 π, 9 δ", "spin": 2, "S²": 2.03, "highest_filled_level_eV": -3.16, "dipole_D": 3.26, "starts_tried": 20}, {"distance_Å": 0.3, "screening": 0.148, "electrons": "24 σ, 26 π, 8 δ", "spin": 2, "S²": 2.17, "highest_filled_level_eV": -3.56, "dipole_D": 3.08, "next_configuration_eV": 0.1, "starts_tried": 18}, {"distance_Å": 0.35, "screening": 0.12, "electrons": "25 σ, 25 π, 8 δ", "spin": 2, "S²": 2.02, "highest_filled_level_eV": -3.65, "dipole_D": 1.16, "next_configuration_eV": 0.14, "starts_tried": 19}, {"distance_Å": 0.4, "screening": 0.0963, "electrons": "26 σ, 24 π, 8 δ", "spin": 0, "S²": 0.0, "highest_filled_level_eV": -3.48, "dipole_D": 1.33, "starts_tried": 9}, {"distance_Å": 0.45, "screening": 0.0767, "electrons": "26 σ, 24 π, 8 δ", "spin": 0, "S²": 0.0, "highest_filled_level_eV": -3.4, "dipole_D": 1.38, "starts_tried": 9}, {"distance_Å": 0.5, "screening": 0.0623, "electrons": "26 σ, 24 π, 8 δ", "spin": 0, "S²": 0.0, "highest_filled_level_eV": -3.38, "dipole_D": 1.56, "starts_tried": 9}, {"distance_Å": 0.6, "screening": 0.0435, "electrons": "26 σ, 24 π, 8 δ", "spin": 0, "S²": 0.0, "highest_filled_level_eV": -3.37, "dipole_D": 1.79, "spin_in_other_methods": {"Hartree–Fock": 2}, "next_configuration_eV": 0.17, "starts_tried": 11}, {"distance_Å": 0.7, "screening": 0.0319, "electrons": "24 σ, 26 π, 8 δ", "spin": 2, "S²": 2.0, "highest_filled_level_eV": -3.26, "dipole_D": 1.29, "next_configuration_eV": 0.28, "starts_tried": 12}, {"distance_Å": 0.8, "screening": 0.0236, "electrons": "24 σ, 26 π, 8 δ", "spin": 2, "S²": 2.01, "highest_filled_level_eV": -3.54, "dipole_D": 1.16, "next_configuration_eV": 0.74, "starts_tried": 24}, {"distance_Å": 0.9, "screening": 0.0174, "electrons": "25 σ, 26 π, 7 δ", "spin": 4, "S²": 6.01, "highest_filled_level_eV": -4.4, "dipole_D": 1.18, "spin_in_other_methods": {"LDA": 2, "PBE0": 2, "ωB97M-V": 2, "MP2": 0, "CCSD(T)": 2}, "next_configuration_eV": 0.05, "starts_tried": 21}, {"distance_Å": 1.0, "screening": 0.0129, "electrons": "26 σ, 26 π, 6 δ", "spin": 4, "S²": 6.02, "highest_filled_level_eV": -3.91, "dipole_D": 0.8, "next_configuration_eV": 0.17, "starts_tried": 24}, {"distance_Å": 1.1, "screening": 0.00971, "electrons": "27 σ, 25 π, 6 δ", "spin": 4, "S²": 6.01, "highest_filled_level_eV": -3.59, "dipole_D": 0.2, "spin_in_other_methods": {"Hartree–Fock": 6}, "next_configuration_eV": 0.05, "starts_tried": 28}, {"distance_Å": 1.2, "screening": 0.00739, "electrons": "28 σ, 24 π, 6 δ", "spin": 0, "S²": 1.0, "highest_filled_level_eV": -2.89, "dipole_D": -0.11, "spin_in_other_methods": {"LDA": 2, "PBE0": 2, "ωB97M-V": 2, "Hartree–Fock": 2, "MP2": 2, "CCSD(T)": 2}, "next_configuration_eV": 0.26, "starts_tried": 22}, {"distance_Å": 1.3, "screening": 0.00565, "electrons": "28 σ, 25 π, 5 δ", "spin": 2, "S²": 2.0, "highest_filled_level_eV": -2.77, "dipole_D": 0.14, "next_configuration_eV": 0.08, "starts_tried": 21}, {"distance_Å": 1.4, "screening": 0.00434, "electrons": "28 σ, 25 π, 5 δ", "spin": 2, "S²": 2.0, "highest_filled_level_eV": -2.6, "dipole_D": 0.2, "next_configuration_eV": 0.13, "starts_tried": 18}, {"distance_Å": 1.5, "screening": 0.00334, "electrons": "28 σ, 26 π, 4 δ", "spin": 2, "S²": 2.02, "highest_filled_level_eV": -2.69, "dipole_D": -0.15, "next_configuration_eV": 0.06, "starts_tried": 18}, {"distance_Å": 1.6, "screening": 0.00257, "electrons": "28 σ, 26 π, 4 δ", "spin": 2, "S²": 2.02, "highest_filled_level_eV": -2.5, "dipole_D": -0.31, "next_configuration_eV": 0.19, "starts_tried": 16}, {"distance_Å": 1.8, "screening": 0.00155, "electrons": "28 σ, 26 π, 4 δ", "spin": 2, "S²": 2.01, "highest_filled_level_eV": -2.1, "dipole_D": -0.25, "next_configuration_eV": 0.43, "starts_tried": 16}, {"distance_Å": 2.0, "screening": 0.000947, "electrons": "28 σ, 26 π, 4 δ", "spin": 2, "S²": 2.03, "highest_filled_level_eV": -2.38, "dipole_D": 0.7, "next_configuration_eV": 0.66, "starts_tried": 17}, {"distance_Å": 2.2, "screening": 0.000613, "electrons": "28 σ, 26 π, 4 δ", "spin": 2, "S²": 2.06, "highest_filled_level_eV": -2.68, "dipole_D": 1.21, "next_configuration_eV": 0.64, "starts_tried": 17}, {"distance_Å": 2.4, "screening": 0.000424, "electrons": "28 σ, 26 π, 4 δ", "spin": 2, "S²": 2.1, "highest_filled_level_eV": -2.77, "dipole_D": 1.24, "next_configuration_eV": 0.49, "starts_tried": 18}, {"distance_Å": 2.6, "screening": 0.000309, "electrons": "28 σ, 26 π, 4 δ", "spin": 2, "S²": 2.14, "highest_filled_level_eV": -2.68, "dipole_D": 1.56, "spin_in_other_methods": {"Hartree–Fock": 0, "MP2": 0, "CCSD(T)": 0}, "next_configuration_eV": 0.32, "starts_tried": 18}, {"distance_Å": 2.8, "screening": 0.000243, "electrons": "28 σ, 26 π, 4 δ", "spin": 2, "S²": 2.16, "highest_filled_level_eV": -2.53, "dipole_D": 1.51, "spin_in_other_methods": {"PBE0": 0, "Hartree–Fock": 0, "MP2": 0}, "next_configuration_eV": 0.03, "starts_tried": 18}, {"distance_Å": 3.0, "screening": 0.000148, "electrons": "29 σ, 25 π, 4 δ", "spin": 0, "S²": 1.16, "highest_filled_level_eV": -3.04, "dipole_D": 0.69, "spin_in_other_methods": {"LDA": 2}, "next_configuration_eV": 0.25, "starts_tried": 17}, {"distance_Å": 3.25, "screening": 7.12e-05, "electrons": "29 σ, 25 π, 4 δ", "spin": 0, "S²": 1.17, "highest_filled_level_eV": -2.78, "dipole_D": 0.75, "next_configuration_eV": 0.36, "starts_tried": 17}, {"distance_Å": 3.5, "screening": 4.36e-05, "electrons": "29 σ, 25 π, 4 δ", "spin": 0, "S²": 1.18, "highest_filled_level_eV": -2.56, "dipole_D": 0.81, "next_configuration_eV": 0.03, "starts_tried": 15}, {"distance_Å": 3.75, "screening": -2.59e-05, "electrons": "30 σ, 24 π, 4 δ", "spin": 0, "S²": 0.07, "highest_filled_level_eV": -3.07, "dipole_D": 0.36, "next_configuration_eV": 0.24, "starts_tried": 15}, {"distance_Å": 4.0, "screening": -6.97e-05, "electrons": "30 σ, 24 π, 4 δ", "spin": 0, "S²": 0.0, "highest_filled_level_eV": -3.13, "dipole_D": 0.32, "next_configuration_eV": 0.47, "starts_tried": 12}]}, "convergence_with_the_basis": [{"distance_Å": 0.4, "r²SCAN_eV": {"double_zeta": 2654.6, "triple_zeta": 2635.8, "quadruple_zeta": 2634.3}, "triple_over_quadruple_in_%": 0.1}, {"distance_Å": 0.8, "r²SCAN_eV": {"double_zeta": 327.8, "triple_zeta": 322.9, "quadruple_zeta": 322.2}, "triple_over_quadruple_in_%": 0.2}, {"distance_Å": 1.4, "r²SCAN_eV": {"double_zeta": 34.71, "triple_zeta": 33.91, "quadruple_zeta": 33.71}, "triple_over_quadruple_in_%": 0.6}, {"distance_Å": 2.2, "r²SCAN_eV": {"double_zeta": 3.25, "triple_zeta": 3.05, "quadruple_zeta": 2.997}, "triple_over_quadruple_in_%": 1.8}], "against_VASP": {"about": "How close VASP's PAW files can come. These are other runs than those above: r²SCAN without spin and with Fermi smearing of 0.3 eV, for the pair and its atoms, so that both codes treat spin and occupations alike. The values are free energies. VASP had its PBE-made files, a cubic box of 11 Å and the stated cutoff. Its error is against PySCF with all electrons, and includes those of its frozen cores, its overlapping spheres, its cutoff and its box, and that of PySCF's basis. The box's reached 3.5% in tests with Cs, at 3 eV. VASP's error is given as a percentage only where the all-electron repulsion is over 3 eV. A null is a run that didn't converge or finish, as VASP's may not where its spheres overlap far.", "values": [{"distance_Å": 0.9, "all_electrons_eV": 211.5, "VASP_eV": {"Ca_pv and Sr_sv at 400 eV": 194.3, "Ca_sv and Sr_sv at 400 eV": 154.1, "Ca_sv_GW and Sr_sv_GW at 900 eV": 215.8}, "error_in_%": {"Ca_pv and Sr_sv at 400 eV": -8.1, "Ca_sv and Sr_sv at 400 eV": -27.1, "Ca_sv_GW and Sr_sv_GW at 900 eV": 2.0}}, {"distance_Å": 1.0, "all_electrons_eV": 140.7, "VASP_eV": {"Ca_pv and Sr_sv at 400 eV": 133.1, "Ca_sv and Sr_sv at 400 eV": 87.02, "Ca_sv_GW and Sr_sv_GW at 900 eV": 149.7}, "error_in_%": {"Ca_pv and Sr_sv at 400 eV": -5.4, "Ca_sv and Sr_sv at 400 eV": -38.1, "Ca_sv_GW and Sr_sv_GW at 900 eV": 6.4}}, {"distance_Å": 1.1, "all_electrons_eV": 97.07, "VASP_eV": {"Ca_pv and Sr_sv at 400 eV": 96.13, "Ca_sv and Sr_sv at 400 eV": 68.32, "Ca_sv_GW and Sr_sv_GW at 900 eV": 104.6}, "error_in_%": {"Ca_pv and Sr_sv at 400 eV": -1.0, "Ca_sv and Sr_sv at 400 eV": -29.6, "Ca_sv_GW and Sr_sv_GW at 900 eV": 7.7}}, {"distance_Å": 1.2, "all_electrons_eV": 67.31, "VASP_eV": {"Ca_pv and Sr_sv at 400 eV": 71.29, "Ca_sv and Sr_sv at 400 eV": 73.31, "Ca_sv_GW and Sr_sv_GW at 900 eV": 72.7}, "error_in_%": {"Ca_pv and Sr_sv at 400 eV": 5.9, "Ca_sv and Sr_sv at 400 eV": 8.9, "Ca_sv_GW and Sr_sv_GW at 900 eV": 8.0}}, {"distance_Å": 1.3, "all_electrons_eV": 47.29, "VASP_eV": {"Ca_pv and Sr_sv at 400 eV": 52.68, "Ca_sv and Sr_sv at 400 eV": 59.22, "Ca_sv_GW and Sr_sv_GW at 900 eV": 50.55}, "error_in_%": {"Ca_pv and Sr_sv at 400 eV": 11.4, "Ca_sv and Sr_sv at 400 eV": 25.2, "Ca_sv_GW and Sr_sv_GW at 900 eV": 6.9}}, {"distance_Å": 1.4, "all_electrons_eV": 33.64, "VASP_eV": {"Ca_pv and Sr_sv at 400 eV": 38.06, "Ca_sv and Sr_sv at 400 eV": 41.75, "Ca_sv_GW and Sr_sv_GW at 900 eV": 35.17}, "error_in_%": {"Ca_pv and Sr_sv at 400 eV": 13.1, "Ca_sv and Sr_sv at 400 eV": 24.1, "Ca_sv_GW and Sr_sv_GW at 900 eV": 4.5}}, {"distance_Å": 1.5, "all_electrons_eV": 24.14, "VASP_eV": {"Ca_pv and Sr_sv at 400 eV": 27.0, "Ca_sv and Sr_sv at 400 eV": 28.71, "Ca_sv_GW and Sr_sv_GW at 900 eV": 24.63}, "error_in_%": {"Ca_pv and Sr_sv at 400 eV": 11.8, "Ca_sv and Sr_sv at 400 eV": 18.9, "Ca_sv_GW and Sr_sv_GW at 900 eV": 2.0}}, {"distance_Å": 1.6, "all_electrons_eV": 17.46, "VASP_eV": {"Ca_pv and Sr_sv at 400 eV": 19.09, "Ca_sv and Sr_sv at 400 eV": 19.75, "Ca_sv_GW and Sr_sv_GW at 900 eV": 17.49}, "error_in_%": {"Ca_pv and Sr_sv at 400 eV": 9.3, "Ca_sv and Sr_sv at 400 eV": 13.1, "Ca_sv_GW and Sr_sv_GW at 900 eV": 0.2}}, {"distance_Å": 1.8, "all_electrons_eV": 9.359, "VASP_eV": {"Ca_pv and Sr_sv at 400 eV": 9.872, "Ca_sv and Sr_sv at 400 eV": 9.9, "Ca_sv_GW and Sr_sv_GW at 900 eV": 9.266}, "error_in_%": {"Ca_pv and Sr_sv at 400 eV": 5.5, "Ca_sv and Sr_sv at 400 eV": 5.8, "Ca_sv_GW and Sr_sv_GW at 900 eV": -1.0}}, {"distance_Å": 2.0, "all_electrons_eV": 5.239, "VASP_eV": {"Ca_pv and Sr_sv at 400 eV": 5.497, "Ca_sv and Sr_sv at 400 eV": 5.434, "Ca_sv_GW and Sr_sv_GW at 900 eV": 5.193}, "error_in_%": {"Ca_pv and Sr_sv at 400 eV": 4.9, "Ca_sv and Sr_sv at 400 eV": 3.7, "Ca_sv_GW and Sr_sv_GW at 900 eV": -0.9}}, {"distance_Å": 2.2, "all_electrons_eV": 3.134, "VASP_eV": {"Ca_pv and Sr_sv at 400 eV": 3.298, "Ca_sv and Sr_sv at 400 eV": 3.208, "Ca_sv_GW and Sr_sv_GW at 900 eV": 3.1}, "error_in_%": {"Ca_pv and Sr_sv at 400 eV": 5.2, "Ca_sv and Sr_sv at 400 eV": 2.3, "Ca_sv_GW and Sr_sv_GW at 900 eV": -1.1}}]}, "notes_on_the_results": {"doubts": ["CCSD(T) isn't given at 2.8 Å, where it probably missed its lowest state."]}, "run_times": ["a free atom's levels in PySCF, in r²SCAN and then Hartree–Fock, to choose its frozen core, 2 runs (1 atoms): 3 s each on 16 vCPUs (AMD EPYC).", "all-electron runs of a free atom in PySCF: a search of its configurations in r²SCAN, and then LDA, PBE0, ωB97M-V, Hartree–Fock, MP2 and CCSD(T), 2 runs (1 atoms): 25 to 43 s each on 16 vCPUs (AMD EPYC).", "all-electron runs of the pair at each distance in PySCF: a search of its configurations in r²SCAN, and then LDA, PBE0, ωB97M-V, Hartree–Fock, MP2 and CCSD(T) (2 atoms): 4,857 s on 32 vCPUs (AMD EPYC).", "a search of the pair's configurations, in all-electron Hartree–Fock in PySCF (2 atoms): 1,684 s on 16 vCPUs (AMD EPYC).", "all-electron r²SCAN single points without spin in PySCF, of the pair and its atoms (2 atoms): 75 s on 16 vCPUs (AMD EPYC)."]}